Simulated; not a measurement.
{"material": "amorphous HfSiO₄", "defect": "interstitial O", "method": "These results are calculated by density functional theory, in the hybrid HSE06 unless a key names another functional. The film is modelled by 6 periodic cells, with no surface, which were chosen from 8 for a low energy, a wide gap and few dangling bonds. First the learned potential PET-MAD-S 1.6 quenched them from the melt at about 70 K/ps, with springs to keep hot anions from pairing. r²SCAN then aged each by keeping whichever of over 100 local disturbances lowered it, and r²SCAN+rVV10 relaxed it to zero stress. Plain r²SCAN then relaxed its atoms once more. Each site is a random hollow of a cell. The film only relaxes about the defect, and isn't melted or annealed with it. The search can move the defect by a bond or more, and to another place at each charge. Our plane-wave PAW DFT code relaxed each charge at fixed volume and spin, first in r²SCAN (500 eV) from distorted starts and from the neighbouring charges' structures, and then in HSE06 (450 eV) from the best of those, at Γ. Spin–orbit coupling and zero-point motion are left out. Charged cells have Kumagai and Oba's correction, and vertical levels that of Gake et al., both in our own code, with the film's dielectric constants from perturbation theory in r²SCAN, at Γ in one to three of its cells.", "known_error": "In our tests, mostly on vacancies, H and main-group guests in oxides and nitrides, a site's thermodynamic level in HSE06 moved by 0.05 eV in VASP at the same structures (root mean square), by 0.2 in a cell four times as large, and by 0.2 with 60% more starts, which moved a mean of six sites by 0.1. Most hardly moved, and a few by 1 eV or more. Those starts moved HSE06's vertical levels by 0.4 eV, and formation energies in both HSE06 and r²SCAN by 0.2, apart from two sites in Si₃N₄. Where we compared them, HSE06's gaps of such cells lay from about 1.5 eV under measured ones (SiO₂ and AlN) to about 1 over (Nb₂O₅), so whether a level near an edge is in a real film's gap isn't settled.", "check_against_measurements": "In HSE06, eleven vertical levels in amorphous oxides were 0.9 eV from measured absorption, photoemission and detrapping energies (root mean square), which misses our bar of 0.6, though an absorption also has the attraction that these leave out. The error in a change was 1.2 eV, against 2.1 for predicting none. HSE06's thermodynamic levels in two silicate glasses failed against redox potentials in melts: under 80% of pairs were in order, and changes were worse than predicting none. A melt compensates each charge and these cells don't, and the errors follow the defect's charge, by about 1 eV for each unit.", "definitions": "A level is the Fermi level at which two relaxed charges are equal in energy, whatever barrier lies between them. A vertical level keeps the atoms of its first charge, and has no attraction between electron and hole. Each method's edges are its own highest filled and lowest empty levels of the same cell with nothing added. They can be tail states, and they and the film's own traps can lie on the miscoordinated atoms that a fast quench leaves. U is the level at which a charge gains an electron less that at which it loses one. It is given only at sites where every carrier is on or beside the defect, so its mean needn't be the difference of the mean levels. A carrier counts as spread if under about half of it lies in a sphere of 15 atoms' volume. So small a cell can't hold a shallow, hydrogen-like state. A state with no unpaired electron is spin-restricted. Each method has its own state of each charge, which is the lowest that it found, except that one with a spread carrier has to be 0.7 eV lower to count, and one with a carrier trapped elsewhere 0.5 eV. Charges that weren't tried can be lower, as the film itself can trap further carriers. A bond is any contact within 0.45 Å of the covalent radii's sum that no third atom bridges at over 80°. Formation energies have the Fermi level at the method's own valence edge, and exchange atoms with O₂ molecules. They leave out what the glass itself gained, where undoing the defect shows a gain. An atom's spin or share is that in its Voronoi cell.", "charges_tried": ["+1", "0", "−1", "−2"], "site": "4 of 6", "place_angstrom": [3.1, 1.2, 1.46], "the_host_cells_atoms_by_number_of_bonds_in_r2scan": {"Hf": {"5": 4, "6": 9, "7": 5}, "O": {"2": 37, "3": 33, "4": 2}, "Si": {"4": 18}}, "structure_before_relaxing_made_from_the_r2scan_host": {"lattice_angstrom": [[11.671, 0.136, -0.065], [0.136, 11.793, 0.113], [-0.066, 0.114, 11.023]], "positions_angstrom": {"Hf1": [11.41, 11.2, 8.56], "Hf2": [4.65, 9.94, 5.41], "Hf3": [6.62, 8.73, 2.95], "Hf4": [5.67, 0.86, 3.98], "Hf5": [9.27, 8.8, 1.05], "Hf6": [10.23, 3.2, 1.16], "Hf7": [3.83, 8.27, 1.97], "Hf8": [5.29, 6.45, 5.55], "Hf9": [5.61, 5.52, 9.22], "Hf10": [6.31, 8.98, 8.08], "Hf11": [10.28, 2.3, 8.36], "Hf12": [6.39, 11.01, 0.47], "Hf13": [8.24, 10.66, 5.15], "Hf14": [5.71, 2.35, 0.66], "Hf15": [7.97, 11.83, 8.65], "Hf16": [9.15, 7.39, 5.7], "Hf17": [7.79, 4.68, 6.71], "Hf18": [9.25, 2.15, 4.93], "O19": [7.54, 10.64, 6.95], "O20": [0.67, 1.09, 8.43], "O21": [11.48, 3.58, 7.49], "O22": [1.17, 6.86, 9.68], "O23": [1.81, 2.32, 6.34], "O24": [0.93, 4.69, 5.54], "O25": [10.71, 7.82, 8.32], "O26": [3.38, 10.98, 4.02], "O27": [9.76, 3.53, 10.1], "O28": [8.96, 8.13, 10.3], "O29": [9.8, 1.26, 1.34], "O30": [9.29, 5.88, 3.7], "O31": [0.27, 10.84, 6.74], "O32": [4.72, 10.29, 7.57], "O33": [9.98, 5.2, 1.3], "O34": [6.14, 0.87, 2.03], "O35": [3.28, 0.73, 7.89], "O36": [2.2, 9.01, 2.75], "O37": [5.1, 0.8, 10.74], "O38": [0.75, 9.47, 9.25], "O39": [7.55, 3.04, 0.27], "O40": [1.28, 7.79, 7.23], "O41": [2.63, 3.85, 2.88], "O42": [7.49, 4.55, 8.91], "O43": [5.82, 8.44, 6.19], "O44": [0.48, 3.04, 1.47], "O45": [7.77, 3.82, 4.8], "O46": [8.24, 8.19, 7.69], "O47": [6.71, 10.28, 9.63], "O48": [8.19, 11.91, 10.83], "O49": [2.85, 3.02, 0.34], "O50": [10.01, 11.86, 4.85], "O51": [3.21, 7.4, 0.32], "O52": [4.95, 3.49, 9.88], "O53": [6.02, 0.78, 8.04], "O54": [11.15, 2.63, 5.03], "O55": [9.58, 10.19, 8.83], "O56": [1.72, 5.28, 0.78], "O57": [2.62, 9.2, 5.48], "O58": [9.0, 2.96, 6.75], "O59": [11.02, 7.04, 5.2], "O60": [4.76, 8.36, 3.94], "O61": [8.16, 2.05, 8.95], "O62": [5.77, 5.23, 7.15], "O63": [3.35, 5.34, 9.81], "O64": [4.64, 2.51, 4.15], "O65": [10.49, 0.72, 9.95], "O66": [5.55, 7.44, 8.97], "O67": [5.17, 9.63, 1.46], "O68": [9.67, 0.57, 7.51], "O69": [6.45, 5.68, 0.0], "O70": [5.45, 6.95, 2.13], "O71": [7.2, 4.95, 2.42], "O72": [1.85, 6.92, 4.72], "O73": [10.32, 10.45, 0.78], "O74": [4.59, 5.15, 4.21], "O75": [0.56, 10.4, 4.23], "O76": [7.75, 9.99, 1.79], "O77": [9.26, 3.27, 3.03], "O78": [0.17, 5.55, 3.18], "O79": [9.28, 5.81, 6.89], "O80": [6.27, 10.54, 4.17], "O81": [7.31, 6.32, 5.37], "O82": [7.77, 7.42, 1.72], "O83": [2.49, 3.04, 8.75], "O84": [10.49, 7.73, 2.14], "O85": [10.0, 9.55, 5.61], "O86": [8.04, 8.71, 4.37], "O87": [7.51, 0.94, 4.7], "O88": [4.97, 3.69, 1.9], "O89": [4.8, 0.22, 5.76], "O90": [3.67, 6.99, 6.59], "Si91": [9.37, 8.56, 8.81], "Si92": [6.72, 6.18, 1.47], "Si93": [3.33, 3.66, 9.94], "Si94": [0.61, 7.98, 8.66], "Si95": [10.43, 6.18, 2.49], "Si96": [9.82, 11.92, 0.34], "Si97": [11.12, 10.73, 5.34], "Si98": [4.7, 0.16, 7.4], "Si99": [4.22, 3.85, 3.33], "Si100": [2.11, 9.98, 4.02], "Si101": [0.49, 3.26, 6.1], "Si102": [2.05, 1.76, 7.84], "Si103": [0.53, 5.99, 4.7], "Si104": [2.3, 6.34, 10.68], "Si105": [8.12, 3.38, 9.85], "Si106": [1.89, 3.8, 1.45], "Si107": [8.33, 4.56, 3.47], "Si108": [2.34, 7.66, 6.06], "O109": [3.1, 1.2, 1.46]}}, "gap_in_hse06_ev": 5.93, "gap_in_r2scan_ev": 4.77, "levels": [{"charges": "+1/0", "above_valence_edge_in_hse06_ev": 1.53, "below_conduction_edge_in_hse06_ev": 4.4, "above_valence_edge_in_r2scan_ev": 0.7}, {"charges": "0/−1", "above_valence_edge_in_hse06_ev": 2.64, "below_conduction_edge_in_hse06_ev": 3.29, "above_valence_edge_in_r2scan_ev": 1.65}, {"charges": "−1/−2", "above_valence_edge_in_hse06_ev": 2.03, "below_conduction_edge_in_hse06_ev": 3.9, "above_valence_edge_in_r2scan_ev": 1.24}, {"charges": "0/−2", "above_valence_edge_in_hse06_ev": 2.34, "below_conduction_edge_in_hse06_ev": 3.6, "above_valence_edge_in_r2scan_ev": 1.45}], "vertical_levels": [{"from_charge": "+1", "to_charge": "0", "above_valence_edge_in_hse06_ev": 3.37, "below_conduction_edge_in_hse06_ev": 2.57}, {"from_charge": "−1", "to_charge": "0", "above_valence_edge_in_hse06_ev": 0.1, "below_conduction_edge_in_hse06_ev": 5.83}, {"from_charge": "−1", "to_charge": "−2", "above_valence_edge_in_hse06_ev": 4.74, "below_conduction_edge_in_hse06_ev": 1.19}], "u_by_charge_in_hse06_ev": {"0": 1.11, "−1": -0.61}, "states_in_hse06": [{"charge": "+1", "unpaired_electrons": 1, "carriers": "on or beside the defect", "lowest_of_the_charges_tried_at_fermi_levels": "below 1.53 eV", "formation_energy_in_hse06_ev": -0.81, "formation_energy_in_r2scan_ev": -0.13, "correction_included_in_hse06_ev": 0.26, "bonds_of_the_added_O": "O at 1.30, Hf at 2.21 Å", "O_atoms_that_moved_over_1.2_angstrom_and_may_have_moved_the_defect": 1, "new_bonds_between_anions": ["O37–O109 at 1.30 Å"], "atoms_with_most_spin": [{"atom": "O109", "spin": 0.57}, {"atom": "O37", "spin": 0.39, "from_the_added_atom_angstrom": 1.3, "bonds": "O at 1.30, Hf at 2.27, Hf at 2.28 Å"}], "unpaired_electrons_tried_in_either_method": [1, 3], "starts": {"HSE06": 1, "r²SCAN": 18}, "largest_force_ev_per_angstrom": 0.019, "relaxed_positions_of_atoms_that_moved_over_0.15_angstrom": {"Hf14": [5.51, 2.51, 0.68], "O33": [10.13, 5.15, 1.3], "O34": [5.81, 0.81, 1.81], "O37": [4.86, 0.82, 10.46], "O39": [7.34, 2.99, 0.23], "O44": [0.61, 2.87, 1.41], "O49": [3.09, 2.99, 0.37], "O51": [3.2, 7.27, 0.42], "O56": [1.71, 5.12, 0.68], "O67": [5.18, 9.5, 1.53], "O87": [7.47, 0.91, 4.52], "O88": [5.06, 3.81, 1.99], "O90": [3.74, 7.15, 6.61], "O109": [4.19, -0.33, -0.24]}}, {"charge": "0", "unpaired_electrons": 0, "carriers": "on or beside the defect", "lowest_of_the_charges_tried_at_fermi_levels": "above 1.53 eV and below 2.34 eV", "formation_energy_in_hse06_ev": 0.72, "formation_energy_in_r2scan_ev": 0.57, "bonds_of_the_added_O": "O at 1.48, Hf at 2.06, Hf at 2.22 Å", "O_atoms_that_moved_over_1.2_angstrom_and_may_have_moved_the_defect": 1, "new_bonds_between_anions": ["O34–O109 at 1.48 Å"], "other_minima": [{"uncorrected_energy_over_this_in_hse06_ev": 0.15, "unpaired_electrons": 0}, {"uncorrected_energy_over_this_in_hse06_ev": 1.27, "unpaired_electrons": 2}], "unpaired_electrons_tried_in_either_method": [0, 2], "starts": {"HSE06": 4, "r²SCAN": 20}, "largest_force_ev_per_angstrom": 0.031, "relaxed_positions_of_atoms_that_moved_over_0.15_angstrom": {"Hf4": [5.61, 1.0, 4.09], "Hf14": [5.48, 2.38, 0.62], "O26": [3.25, 10.98, 4.1], "O34": [6.35, 0.88, 1.99], "O39": [7.36, 2.98, 0.23], "O49": [3.02, 3.02, 0.37], "O64": [4.75, 2.71, 4.36], "O109": [4.88, 0.9, 2.16]}}, {"charge": "−1", "unpaired_electrons": 1, "carriers": "on or beside the defect", "formation_energy_in_hse06_ev": 3.36, "formation_energy_in_r2scan_ev": 2.22, "correction_included_in_hse06_ev": 0.11, "bonds_of_the_added_O": "Hf at 2.04, Hf at 2.13 Å", "O_atoms_that_moved_over_1.2_angstrom_and_may_have_moved_the_defect": 1, "atoms_with_most_spin": [{"atom": "O109", "spin": 0.65}, {"atom": "O34", "spin": 0.38, "from_the_added_atom_angstrom": 2.1, "bonds": "Hf at 2.14, Hf at 2.16, Hf at 2.21 Å"}], "unpaired_electrons_tried_in_either_method": [1], "starts": {"HSE06": 1, "r²SCAN": 24}, "largest_force_ev_per_angstrom": 0.021, "relaxed_positions_of_atoms_that_moved_over_0.15_angstrom": {"Hf4": [5.59, 0.98, 3.85], "Hf14": [5.48, 2.31, 0.73], "O26": [3.22, 10.93, 4.09], "O34": [6.51, 0.84, 1.9], "O39": [7.36, 2.99, 0.27], "O53": [6.04, 0.84, 7.91], "O64": [4.92, 2.78, 4.28], "O74": [4.54, 5.33, 4.2], "O75": [0.47, 10.23, 4.25], "O88": [5.01, 3.9, 1.9], "O89": [4.76, 0.3, 5.64], "Si99": [4.31, 3.97, 3.35], "Si100": [2.03, 9.85, 4.07], "O109": [4.44, 1.14, 2.18]}}, {"charge": "−2", "unpaired_electrons": 0, "lowest_of_the_charges_tried_at_fermi_levels": "above 2.34 eV", "formation_energy_in_hse06_ev": 5.39, "formation_energy_in_r2scan_ev": 3.46, "correction_included_in_hse06_ev": 0.36, "bonds_of_the_added_O": "Hf at 2.02, Hf at 2.12, Hf at 2.34 Å", "O_atoms_that_moved_over_1.2_angstrom_and_may_have_moved_the_defect": 1, "other_minima": [{"uncorrected_energy_over_this_in_hse06_ev": 0.44, "unpaired_electrons": 0}], "unpaired_electrons_tried_in_either_method": [0], "starts": {"HSE06": 2, "r²SCAN": 10}, "largest_force_ev_per_angstrom": 0.028, "relaxed_positions_of_atoms_that_moved_over_0.15_angstrom": {"Hf2": [4.89, 9.85, 5.61], "Hf7": [4.02, 8.66, 1.17], "Hf9": [5.57, 5.35, 9.27], "Hf10": [5.93, 8.92, 8.6], "Hf12": [6.38, 10.81, 0.39], "Hf13": [8.41, 10.75, 5.14], "Hf14": [5.83, 2.28, 0.78], "Hf16": [9.08, 7.46, 5.95], "O19": [7.7, 10.77, 6.9], "O22": [1.03, 6.72, 9.43], "O25": [10.63, 7.91, 8.09], "O26": [3.71, 11.12, 4.14], "O28": [9.17, 8.1, 10.32], "O31": [0.44, 10.97, 6.68], "O32": [4.64, 10.31, 7.76], "O34": [6.25, 1.04, 2.23], "O36": [2.64, 9.34, 2.51], "O37": [5.15, 0.75, 10.94], "O40": [1.3, 7.96, 7.09], "O43": [5.73, 8.36, 6.67], "O44": [0.38, 3.07, 1.59], "O46": [8.12, 8.23, 7.83], "O47": [7.14, 10.15, 9.62], "O49": [2.68, 2.99, 0.37], "O50": [10.2, 12.0, 4.76], "O51": [2.88, 7.44, 0.13], "O53": [6.03, 0.67, 8.31], "O54": [11.12, 2.81, 4.97], "O56": [1.53, 5.26, 0.69], "O57": [2.85, 9.19, 5.33], "O59": [10.86, 6.96, 5.28], "O60": [5.17, 8.17, 4.3], "O66": [5.25, 7.22, 9.18], "O67": [5.36, 9.96, 2.0], "O70": [5.34, 7.23, 1.83], "O71": [6.99, 5.1, 2.52], "O72": [1.65, 7.09, 4.59], "O75": [0.88, 10.52, 4.17], "O77": [9.08, 3.28, 2.95], "O79": [9.23, 5.8, 7.06], "O80": [6.41, 10.53, 4.35], "O85": [10.21, 9.69, 5.5], "O86": [8.14, 8.75, 4.5], "O89": [4.98, 0.19, 5.96], "O90": [3.53, 6.85, 6.43], "Si94": [0.55, 7.96, 8.5], "Si97": [11.34, 10.86, 5.23], "Si98": [4.73, 0.16, 7.56], "Si100": [2.45, 10.12, 3.9], "Si104": [2.11, 6.29, 10.55], "Si108": [2.33, 7.71, 5.9], "O109": [4.84, -2.34, -0.54]}}]}